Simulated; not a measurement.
{"fragment": "NbCp(CO)4", "formula": "NbC9H5O4", "abbreviations": {"Cp": "cyclopentadienyl, C5H5"}, "face": "NbSi₂(10-12)", "about": "Part of a network of reactions for the thermal atomic layer deposition of NbSi2 on itself. The slab was cut from the crystal at rev-vdW-DF2's lattice (a = 4.810, c = 6.607 Å), and is 7.6 Å thick, with its lowest 52% of atoms held and Si outermost. In rev-vdW-DF2 it had the lowest surface energy, by only 1 to 3%, of 24 endings of 6 low-index faces that aren't polar, each in its smallest cell, at chemical potentials midway between those of the film's equilibria with its two neighbouring solids. In rev-vdW-DF2's tests of this slab with Cl, CO and an adatom, a finer k-mesh than the energies' moved an energy of adsorption by up to 0.006 eV (0.5%), a wider cell (where the site was the same) by 0.01 eV (1.0%), and more held layers by 0.03 eV (2.5%), where the percentages are of those energies' mean size.", "method": "Plane-wave PAW DFT. rev-vdW-DF2 made the structures and vibrations, from starts that learned potentials proposed, and r²SCAN+rVV10, optB88-vdW and RPBE are single points on those structures. optB88-vdW is close kin to rev-vdW-DF2, so their agreement shows little, and RPBE has no dispersion, so it binds large fragments too weakly. A star marks what is adsorbed. Each fragment is alone in its cell on a clean face, where a film that grows is crowded and rough. Energies are electronic, with no zero-point energy unless they say so. The slab is Nb36Si80, with its lowest 60 atoms held, in a cell of 2.05 nm² by 25 Å, with a dipole correction. Its k-mesh is 2×2 shifted for structures and 2×2 shifted for energies, which are extrapolated from a Gaussian smearing of 0.2 eV. Each energy had a search for lower electronic states. rev-vdW-DF2's also tested for a magnet, and the other methods have spin only where it found one. Free molecules and solids were relaxed in rev-vdW-DF2 too, in cells and meshes of their own, and each method has one cutoff for them and the slab. Atoms count as bonded within 1.22 times the sum of their covalent radii plus 0.1 Å, and hollows of different stacking aren't told apart. Wavenumbers are with the slab held still, so by the reduced mass the stretch of a bond to one of its atoms is too low, by up to about half where that atom is much the lighter.", "search": "The learned potential PET-MAD relaxed 112 starts, which were made by bringing the free molecule down onto the face, and as that could put its centre on the slab, 72 more that were docked. It then tried 96 changes to the lowest. Another learned potential relaxed 144 more starts. DFT relaxed 5 of the proposed structures.", "known_errors": ["Against 9 binding energies of H, O and small molecules on Ru, Rh and Ir, derived from measurements, the mean absolute error was 0.33 eV (29% of the mean size) in rev-vdW-DF2, 0.49 (43%) in r²SCAN+rVV10, 0.33 (29%) in optB88-vdW and 0.29 (25%) in RPBE. In rev-vdW-DF2, all of them were too strong. RPBE's error is mostly that of NH₃ and two alkanes, which it binds too weakly or not at all. In rev-vdW-DF2, 7 differences between them of over 0.2 eV (0.61 on average) were 25% off, and 100% had the right sign. So rev-vdW-DF2 missed our pass mark (0.2 eV and 25%, with differences under 50% off and 85% right in sign). Trends between faces are barely tested. No measured case had a halogen, a precursor or a large ligand, or was on Mo or a compound.", "In all 26 whole reactions that were checked against tabulated enthalpies (of metal halides, carbonyls and RuO₄), all four methods put the way from the gaseous precursor to the film too far uphill, by a mean 1.6 to 1.9 eV a molecule (47% to 57% of the mean size). Their spread doesn't show this error, and how it's shared among the steps is unknown.", "A random 75 early fragments were searched again, about three times as hard and from another seed. In rev-vdW-DF2 that found a state over 0.1 eV lower (3% of a mean formation energy) in 6 of them, by at most 0.8 eV. The larger ones among them had had about 50 to 65 starts on PET-MAD, where later ones have 112."], "first_starts_that_became_something_else_on_PET-MAD": {"NbCp(CO)3* + CO*": 1}, "adsorption_energy_eV": {"reaction": "NbCp(CO)4(g) → NbCp(CO)4*", "rev-vdW-DF2": -1.59, "r²SCAN+rVV10": -1.74, "optB88-vdW": -1.5, "RPBE": 0.58, "range": "2.32 eV, 172% of their mean size (0.24 eV without RPBE)", "signs": "differ, but only by RPBE's"}, "formation_energy_eV": {"reaction": "Nb(solid) + 9 CH4(g) + 4 H2O(g) → NbCp(CO)4* + 19.5 H2(g)", "rev-vdW-DF2": 11.34, "r²SCAN+rVV10": 13.01, "optB88-vdW": 10.96, "RPBE": 14.5, "range": "3.54 eV, 28% of their mean size (2.05 eV without RPBE)", "signs": "agree"}, "desorption": {"about": "Whole, by detailed balance with an ideal gas, assuming that every collision sticks with no barrier, on 15 sites a nm². It may react sooner. The adsorbate's atoms vibrate harmonically on a rigid slab, with imaginary modes and those under 50 cm⁻¹ raised to that, which understates the entropy of what is loosely bound.", "°C": [200, 300, 400], "rev-vdW-DF2_zero_point_change_on_adsorbing_eV": -0.03, "free_energy_of_adsorption_at_10_Pa_eV": {"rev-vdW-DF2": [-0.06, 0.25, 0.57], "r²SCAN+rVV10": [-0.21, 0.1, 0.42], "optB88-vdW": [0.03, 0.35, 0.66]}, "log10_rate_constant_per_s": {"rev-vdW-DF2": [3.0, 5.9, 7.9], "r²SCAN+rVV10": [1.4, 4.6, 6.7], "optB88-vdW": [4.0, 6.7, 8.6], "range": [2.6, 2.1, 1.9]}, "unbound_at_this_structure_or_too_weakly_bound_for_a_rate_in": ["RPBE"]}, "in_rev-vdW-DF2": {"bonded": "Nb to 1 Nb and 2 Si; C to 1 Nb and 1 Si; O to 1 Nb (×2); C to 2 Nb", "bonds_to_the_slab_Å": {"Nb1–Si(s)": [2.79, 3.08], "Nb1–Nb(s)": [3.35], "C16–Si(s)": [1.92], "C16–Nb(s)": [2.42], "O17–Nb(s)": [2.25], "C18–Nb(s)": [2.07, 2.46], "O19–Nb(s)": [2.4]}, "own_bonds_Å": {"Nb1–C2": 2.44, "Nb1–C4": 2.38, "C2–C4": 1.43, "Nb1–C6": 2.39, "C4–C6": 1.43, "Nb1–C8": 2.46, "C6–C8": 1.42, "Nb1–C10": 2.5, "C2–C10": 1.42, "C8–C10": 1.42, "Nb1–C12": 2.08, "C12–O13": 1.16, "Nb1–C14": 2.05, "C14–O15": 1.16, "Nb1–C16": 2.3, "C16–O17": 1.26, "Nb1–C18": 2.67, "C18–O19": 1.23}, "bader_charge_e": -1.5, "bader_charges_e": {"Nb1": 1.55, "C2": -0.12, "C4": -0.14, "C6": -0.14, "C8": -0.14, "C10": -0.12, "C12": 0.83, "O13": -1.1, "C14": 0.79, "O15": -1.12, "C16": -0.13, "O17": -1.1, "C18": 0.19, "O19": -1.14}, "work_function_eV": {"clean": 4.98, "with_it": 4.52}, "d_band_centre_of_the_bonded_atoms_when_clean_eV": 0.63, "largest_move_of_a_slab_atom_Å": 0.23, "wavenumbers_cm-1": "37 51 55 69 77 82 102 107 130 141 149 164 216 290 306 315 321 333 357 359 374 388 413 433 453 460 471 505 554 592 595 794 814 823 825 831 886 914 993 1003 1049 1051 1111 1245 1345 1355 1367 1411 1419 1491 1933 1972 3122 3131 3139 3146 3157", "poses_and_their_eV_above_it_on_the_structures_mesh": [["Nb to 1 Nb and 2 Si; C to 1 Nb and 1 Si; O to 1 Nb (×2); C to 2 Nb", 0.0], ["Nb to 1 Nb and 2 Si; C to 1 Nb and 1 Si (×2); O to 1 Nb and 1 Si; O to 1 Nb", 0.31], ["Nb to 1 Nb and 2 Si; C to 1 Si; C to 2 Nb and 1 Si; O to 1 Nb", 0.37]], "structure_Å": "Nb1 0.00 0.00 2.01; C2 -1.34 -0.62 3.96; H3 -1.04 -1.41 4.64; C4 -0.95 0.76 4.05; H5 -0.32 1.19 4.82; C6 -1.61 1.46 2.99; H7 -1.56 2.53 2.81; C8 -2.39 0.52 2.26; H9 -3.01 0.74 1.40; C10 -2.22 -0.76 2.86; H11 -2.69 -1.68 2.53; C12 1.26 -1.07 3.28; O13 1.95 -1.63 4.01; C14 1.15 1.67 2.34; O15 1.80 2.59 2.57; C16 2.11 -0.35 1.17; O17 3.30 -0.14 1.56; C18 -0.74 -2.18 0.64; O19 -0.63 -3.19 1.34; Nb(s) -0.89 -1.00 -1.06; Si(s) -0.01 1.50 -0.34; Si(s) 1.49 -1.56 -0.18; Nb(s) 3.71 -0.24 -0.65; Nb(s) 0.45 -3.88 -0.69"}, "doubts": ["Some of these results are doubtful; see the notes after them."], "notes_on_the_results": {"doubts": ["In DFT 2 of its 5 starts didn't stay whole, and the lowest of those became Nb(OCCO)Cp(CO)2*, so this minimum may be a high and short-lived one, whose energy is no guide to how strongly the face binds it."]}, "run_times": ["a search for a fragment's poses with the learned potential PET-MAD (135 atoms): 2,219 s on 16 vCPUs (Intel Xeon).", "relaxations with a learned potential, and not DFT (135 atoms): 28 s on one shared H100.", "rev-vdW-DF2 relaxation of a slab, 6 runs (116 to 135 atoms): 73 to 619 s each on 16 vCPUs (AMD EPYC).", "rev-vdW-DF2 single point on a slab, with a search for lower electronic states, 3 runs (116 to 135 atoms): 48 to 624 s each on 16 vCPUs (AMD EPYC, Intel Xeon).", "r²SCAN+rVV10 single point on a slab, with a search for lower electronic states, 2 runs (116 to 135 atoms): 151 to 156 s each on 16 vCPUs (AMD EPYC).", "optB88-vdW single point on a slab, with a search for lower electronic states, 2 runs (116 to 135 atoms): 54 to 63 s each on 16 vCPUs (AMD EPYC).", "RPBE single point on a slab, with a search for lower electronic states, 2 runs (116 to 135 atoms): 42 to 113 s each on 16 vCPUs (AMD EPYC, Intel Xeon).", "rev-vdW-DF2 force constants of an adsorbate by finite differences in the DFT code, 4 runs (135 atoms): 615 to 2,310 s each on 16 vCPUs (AMD EPYC, Intel Xeon)."]}